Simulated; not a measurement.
{"material": "amorphous C₆₁Si₃₉ at 2.772 g/cm³", "family": "covalent amorphous films", "design": {"base": "Si", "second": "C", "second_percent": 61, "third": null, "third_percent": 0, "fourth": null, "fourth_percent": 0, "packing": 103}, "nominal_atomic_percent": {"C": 61.0, "Si": 39.0}, "method": "One cell of this glass, which learned potentials quenched from the melt and DFT then relaxed. One cell's values scatter about the glass's. Springs hindered gas molecules from forming while it was hot, and where there is Si they also hinder any O from bonding to C or H. The density is an input. So fast a quench leaves far more dangling bonds than a real film has, and the composition may really crystallise or unmix. VASP then calculated the cells in r²SCAN+rVV10 at one k-point, without spin. A cell counts as relaxed if no force is over 0.15 eV/Å. A learned potential proposes how the ions follow a strain or a field, and directions in which it slides are pinned. That can leave one cell's modulus a fifth too high. The moduli are Voigt's averages, an upper bound. Neighbours are counted within 0.4 Å of the sum of their covalent radii but not across four-membered rings, and their means are over the atoms other than hydrogen. The mean bond length averages each kind of bond's median, and leaves out bonds to hydrogen. The formation energy is from the elements' crystals and molecules, whose runs had their own cutoff and k-meshes, with no correction. The electrons' responses are plain r²SCAN's. The spectrum is of independent electrons on a finer mesh, with the empty bands raised by HSE06's shift. The index is at 633 nm, from ε∞ in a finite field, with that spectrum's dispersion. A defect's absorption can pull a cell's index below √ε∞.", "check_against_measurements": {"summary": "Against measurements on deposited films, at their measured densities, this method's mean error, and its root-mean-square error in a change, were: Young's modulus 15% high and 31% (9 cases, and 4 with no value); index 31% high and 76% (10 cases, and 7 with no value); dielectric constant κ 4% low and 23% (13 cases, and 1 with no value). Over amorphous materials of all sorts, they were 1% high and 2% for 50 bond lengths, and 1% high and 13% for 53 coordination numbers. The index did no better than predicting no change. No formation energy or thermal conductivity was compared.", "properties": {"Young's modulus": {"bar": "missed, with an error in a change of 31%, against a bar of 22% and 143% for predicting no change", "least_change_taken_as_resolved": "37%"}, "dielectric constant κ": {"bar": "missed, with an error in a change of 23%, against a bar of 15% and 40% for predicting no change", "least_change_taken_as_resolved": "27%"}, "mean bond length": {"bar": "missed, with an error in a change of 2.7% among films, against a bar of 2% and 22% for predicting no change", "least_change_taken_as_resolved": "4%"}, "mean coordination number": {"bar": "missed, with an error in a change of 13% (15% among films), against a bar of 10% and 69% for predicting no change", "least_change_taken_as_resolved": "17%"}}, "failed": {"refractive index": "an error in a change of 76%, against a bar of 3.5% and 18% for predicting no change"}}, "atoms_in_the_cell": {"C": 61, "Si": 39}, "density_g_per_cm3": 2.772, "youngs_modulus_gpa": 295.838, "mean_coordination": 3.82, "mean_bond_length_angstrom": 1.854, "formation_energy_ev_per_atom": 0.366, "pressure_gpa": -10.732, "bulk_modulus_gpa": 144.405, "shear_modulus_gpa": 127.675, "hse06_gap_between_levels_at_gamma_ev": 0.286, "failures": ["It gave no response to a field. Its gap in r²SCAN is under 0.25 eV, which is too narrow for a finite field."], "structure_from_the_learned_potential": {"cubic_cell_side_angstrom": 10.307, "positions_angstrom": {"C": [[6.252, 3.882, 8.113], [7.39, 8.667, 1.049], [4.481, 8.886, 8.268], [7.411, 5.213, 5.923], [7.372, 5.177, 0.434], [7.218, 0.1, 8.914], [1.704, 10.148, 8.301], [7.156, 2.084, 6.002], [9.57, 8.517, 3.741], [1.946, 6.69, 7.083], [8.215, 3.666, 3.186], [4.608, 0.26, 0.582], [5.882, 3.03, 9.268], [2.06, 3.681, 2.801], [9.01, 2.155, 8.224], [5.318, 1.412, 1.459], [0.879, 3.151, 9.343], [9.533, 3.357, 7.465], [10.015, 5.599, 4.309], [4.261, 1.268, 7.51], [9.825, 6.647, 1.391], [1.82, 3.773, 5.426], [0.751, 7.268, 1.109], [2.206, 6.736, 8.61], [6.819, 7.108, 8.374], [5.012, 3.906, 6.991], [1.31, 6.04, 9.461], [0.665, 1.323, 1.031], [3.835, 7.494, 1.074], [5.201, 9.184, 3.325], [5.15, 4.477, 2.581], [10.228, 2.485, 0.064], [4.871, 6.911, 5.694], [9.548, 8.297, 8.78], [2.976, 9.231, 5.601], [9.584, 3.573, 0.952], [0.53, 7.381, 6.775], [7.651, 0.532, 3.411], [4.638, 5.137, 9.893], [3.322, 2.294, 7.848], [4.746, 3.568, 9.99], [3.637, 3.8, 7.73], [0.327, 1.068, 3.966], [9.316, 3.262, 2.275], [7.968, 0.984, 10.1], [10.008, 1.264, 5.229], [0.282, 4.201, 8.238], [9.736, 6.898, 7.871], [7.236, 6.499, 3.293], [10.145, 10.248, 1.255], [10.23, 5.639, 8.867], [1.995, 9.431, 9.689], [2.284, 9.615, 2.594], [3.656, 4.236, 9.201], [7.206, 8.319, 5.804], [4.363, 1.488, 4.416], [2.736, 4.105, 1.504], [2.095, 6.808, 4.012], [4.763, 4.361, 4.006], [9.089, 1.857, 9.556], [9.402, 0.104, 6.131]], "Si": [[6.34, 5.517, 9.258], [2.526, 0.183, 0.858], [2.056, 4.331, 10.127], [8.079, 2.083, 4.335], [3.055, 7.402, 5.566], [0.432, 9.822, 3.003], [6.897, 4.955, 2.193], [1.988, 4.701, 7.012], [8.265, 0.016, 1.452], [6.678, 2.193, 0.3], [1.347, 4.976, 4.017], [6.071, 7.713, 4.378], [5.252, 2.094, 6.096], [8.481, 7.541, 2.378], [1.601, 1.764, 8.191], [7.968, 6.777, 6.914], [5.265, 8.825, 1.487], [3.536, 9.956, 4.08], [8.307, 5.256, 4.303], [8.036, 0.915, 7.271], [5.239, 0.169, 9.009], [5.758, 0.715, 3.225], [0.23, 9.239, 7.359], [8.37, 9.46, 4.841], [5.671, 7.929, 7.122], [3.298, 3.171, 4.242], [3.287, 8.001, 9.487], [2.295, 7.727, 2.294], [7.719, 8.534, 9.38], [4.404, 3.108, 1.432], [9.178, 5.3, 0.249], [5.453, 5.126, 5.599], [4.075, 5.618, 1.296], [0.369, 8.767, 0.007], [3.293, 9.933, 7.205], [7.709, 3.692, 6.919], [0.53, 2.596, 6.239], [0.642, 2.334, 2.652], [0.299, 7.228, 4.739]]}}, "structure_relaxed_by_dft": {"cubic_cell_side_angstrom": 10.307, "positions_angstrom": {"C": [[6.273, 3.879, 8.101], [7.376, 8.655, 1.059], [4.486, 8.879, 8.29], [7.449, 5.224, 5.92], [7.373, 5.34, 0.434], [7.222, 0.071, 8.904], [1.704, 10.141, 8.335], [7.189, 2.091, 5.964], [9.541, 8.527, 3.73], [1.944, 6.684, 7.06], [8.159, 3.692, 3.163], [4.566, 0.242, 0.597], [5.898, 3.02, 9.262], [2.061, 3.657, 2.815], [9.01, 2.149, 8.221], [5.275, 1.407, 1.451], [0.873, 3.146, 9.336], [9.564, 3.331, 7.445], [10.002, 5.652, 4.109], [4.273, 1.286, 7.503], [9.854, 6.603, 1.526], [1.82, 3.784, 5.423], [0.739, 7.287, 1.199], [2.204, 6.736, 8.592], [6.816, 7.109, 8.361], [5.047, 3.921, 6.994], [1.312, 6.011, 9.43], [0.656, 1.316, 1.021], [3.814, 7.495, 1.094], [5.181, 9.177, 3.346], [5.138, 4.515, 2.563], [10.226, 2.468, 0.055], [4.881, 6.935, 5.709], [9.548, 8.264, 8.789], [2.952, 9.237, 5.625], [9.579, 3.561, 0.938], [0.533, 7.359, 6.761], [7.641, 0.537, 3.383], [4.629, 5.154, 9.887], [3.346, 2.312, 7.865], [4.75, 3.576, 9.983], [3.655, 3.82, 7.715], [0.292, 1.068, 3.999], [9.276, 3.223, 2.247], [7.964, 0.96, 10.086], [10.238, 1.15, 5.331], [0.298, 4.189, 8.229], [9.739, 6.881, 7.864], [7.208, 6.526, 3.312], [10.141, 10.25, 1.242], [10.232, 5.628, 8.856], [1.996, 9.386, 9.715], [2.261, 9.634, 2.64], [3.657, 4.215, 9.195], [7.214, 8.352, 5.82], [4.356, 1.491, 4.417], [2.716, 4.072, 1.499], [2.108, 6.811, 4.026], [4.782, 4.382, 4.021], [9.093, 1.836, 9.544], [9.479, 0.059, 6.146]], "Si": [[6.334, 5.526, 9.251], [2.511, 0.162, 0.878], [2.057, 4.322, 10.128], [7.821, 2.162, 4.186], [3.062, 7.4, 5.591], [0.395, 9.813, 2.98], [6.861, 5.033, 2.157], [2.011, 4.711, 7.02], [8.25, 0.015, 1.431], [6.662, 2.156, 0.275], [1.364, 4.975, 4.004], [6.066, 7.738, 4.394], [5.274, 2.11, 6.096], [8.441, 7.561, 2.39], [1.629, 1.752, 8.252], [7.975, 6.776, 6.926], [5.251, 8.812, 1.493], [3.525, 9.951, 4.098], [8.283, 5.27, 4.269], [8.072, 0.898, 7.245], [5.235, 0.168, 9.029], [5.714, 0.699, 3.209], [0.243, 9.215, 7.379], [8.396, 9.485, 4.858], [5.679, 7.949, 7.131], [3.322, 3.177, 4.24], [3.297, 7.976, 9.502], [2.302, 7.749, 2.333], [7.713, 8.517, 9.382], [4.403, 3.123, 1.419], [9.166, 5.289, 0.254], [5.477, 5.152, 5.599], [4.061, 5.625, 1.3], [0.364, 8.726, 0.008], [3.289, 9.919, 7.241], [7.738, 3.691, 6.913], [0.588, 2.599, 6.239], [0.624, 2.343, 2.657], [0.299, 7.248, 4.702]]}}, "run_times": ["melt and quenches on learned NEPs in LAMMPS, and an anneal on PET-MAD-S 1.6, 6 runs (100 atoms): 4,578 to 7,301 s each on 4 vCPUs (AMD EPYC).", "r²SCAN+rVV10 relaxation in VASP, 6 runs (100 atoms): 265 to 920 s each on 16 vCPUs (AMD EPYC, Intel Xeon).", "r²SCAN response to a field in VASP, with no result, 3 runs: 33 to 75 s each on 16 vCPUs (AMD EPYC, Intel Xeon).", "r²SCAN+rVV10 elastic constants in VASP, 6 runs (100 atoms): 592 to 1,261 s each on 16 vCPUs (AMD EPYC).", "HSE06 levels in VASP, 4 runs (100 atoms): 84 to 386 s each on 16 vCPUs (AMD EPYC, Intel Xeon).", "r²SCAN optical spectrum in VASP, 4 runs (100 atoms): 282 to 481 s each on 16 vCPUs (AMD EPYC, Intel Xeon).", "r²SCAN response to a field in VASP (100 atoms): 1,684 s on 16 vCPUs (AMD EPYC).", "r²SCAN+rVV10 force constants in VASP (100 atoms): 857 s on 16 vCPUs (AMD EPYC)."]}